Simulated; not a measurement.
{"film": "amorphous In–Zn oxide (In:Zn = 1:3)", "defect": "one H in an oxygen vacancy", "method": "Plane-wave PAW DFT in VASP 6.6.1, with the potentials In_d, Ga_d_GW, Zn, O and H, at 450 eV, in a periodic amorphous cell of about 72 metal atoms, made self-consistent at the one k-point (¼, ¼, ¼). Each run begins with a rough one in PBEsol, which in a charged cell gives a BRMIX warning, as it starts from neutral atoms. Every run is a single point at a structure that r²SCAN relaxed in our DFT code, in a cell that a learned potential had quenched. A defect's structure is a minimum from a search about one site. It needn't be the lowest there, nor its charge the stable one. The cell has one defect for about 100 O, and a uniform background cancels any charge. Its O are matched to the perfect film's by the least movement, which also names any vacant site, and a distance from the defect is from the nearest of that site and its H. r²SCAN and LAK are meta-GGAs, and HSE06 is a screened hybrid. A quadrupole coupling, as NMR sees it, is C_Q = eQV_zz/h, where V_zz is the largest principal value in size of the electric field gradient at the nucleus, with the atoms at rest and no spin. η is that tensor's asymmetry, from 0 to 1, and near 1 the sign of C_Q means little. Q is 2.85783 for ²H, −25.58 for ¹⁷O, 772 for ¹¹⁵In, 107 for ⁷¹Ga and 122 for ⁶⁷Zn, in mb (Pyykkö, Mol. Phys. 116, 1328, 2018), the last good to 8%. The cores are frozen, so their polarisation is left out. The atoms described are any H, any hydroxyl's O, the nearest metal to any H on metal and, where electrons are trapped, the nearby metal or pair of metals whose spheres gain most s electrons in r²SCAN. Beside an H, those must also match the metals that hold the electrons in our DFT code. If that leaves no O or no metal, the most changed one is added, which is that within 4 Å whose 1s level the defect moves most, up or down. In, Ga and Zn count as bonded to O within 2.65, 2.35 and 2.5 Å, and to H within 2.45, 2.2 and 2.25, and H to O within 1.3.", "film's_making": "The film is modelled by 7 cubic, periodic and stoichiometric cells of 153 atoms, with no surface and no hydrogen of their own. A learned potential cooled each from a melt, at 30 K/ps from 1,900 to 700 K, at no pressure. Most compositions were cooled more slowly, but those like this one then tend to crystallise. 3 more of this film's cells were dropped for beginning to crystallise. r²SCAN relaxed the cells to zero pressure, though a cube keeps a shear stress of about 1 GPa, and aged them: it put a vacancy (neutral, and +2) or a proton at each O, or a hydride beside each metal atom, relaxed, undid that and relaxed again, and kept any form that was over 0.04 eV lower with no O–O or metal–metal bond. A wider search can still find lower ones. A sputtered or ALD film isn't made so, and its structure may differ.", "known_errors": "Against PySCF's r²SCAN with all electrons in 11 small molecules, the gradients at In, Ga and Zn were on average 10 to 12% too small with the usual potentials, and 2 to 4% with semicore ones, which free the next s and p shells. With either they were about 4% too small at O, and 3% too large at H. In four cells of amorphous InGaZnO₄, semicore potentials raised In's by 10%, Ga's by 9% and Zn's by 4%. No value here is corrected for that. In five defects' cells with the usual potentials, a cutoff of 600 eV or four k-points moved an element's in r²SCAN by under 1% on average. No larger cell was tried, and no second code has repeated a film.", "lab_check": "Against seven measured couplings of Zn, Ga and O in crystalline oxides and hydroxides, r²SCAN's median miss was 20%, which misses our bar of 15%, LAK's 20% and HSE06's 18%. r²SCAN's were 20 to 26% too small at three Ga, 43% at the one Zn, and up to 17% too large at three O. With semicore potentials, which we tried afterwards, its median miss was 18%. We found none at In or H, or in a film.", "series": "Quadrupole couplings: single H atoms in oxygen vacancies in amorphous In–Zn oxide (In:Zn = 1:3)", "cell": {"name": "cell 4, site 120", "atoms_with_no_defect": "In18 Zn54 O81", "side_Å": 12.36, "film's_density_g/cm³": 6.03}, "charge": "−1", "hydrogen_is": "H on metal", "metals_about_the_vacant_site_in_the_perfect_film": "In2Zn2", "atoms_within_4_Å_of_the_defect_or_described_below,_by_their_numbers_in_this_cell,_xyz_in_Å": "the vacant site: -0.53 0.77 -0.40; H 152: 0.00 0.00 0.00; Zn 38: -1.19 -0.75 0.85; Zn 71: -1.46 2.46 -0.36; In 6: -1.06 0.62 -2.25; In 0: 1.85 0.49 -0.78; O 118: 1.85 -1.63 -0.40; O 151: 1.87 1.27 1.24; Zn 30: 0.14 1.41 2.18; Zn 67: 0.14 -2.58 -0.97; O 75: -0.52 3.09 1.20; O 74: -0.88 -0.12 2.69; O 94: -1.24 -1.64 -2.00; O 76: 1.11 0.71 -2.77; O 142: -0.88 -2.72 0.71; O 136: -3.07 -0.63 0.39; O 114: 1.62 3.00 -1.08; O 112: -3.39 0.37 -2.10; Zn 61: 2.10 -2.11 1.61; Zn 65: -3.91 1.10 -0.21; Zn 22: -0.05 3.68 -2.14; Zn 56: 1.53 3.24 0.79; O 140: -1.42 2.73 -3.31; O 86: -3.34 3.02 -0.93; In 3: -3.30 -1.66 -1.47; Zn 33: -0.91 -2.03 3.25", "about_this_form": ["A wider search in r²SCAN has since found a lower form at this site and charge.", "In r²SCAN this form's highest filled level lies over the conduction edge or within 0.3 eV of it, so in a larger cell the band may take its electrons.", "Its H is bonded as at charge +1, and metals nearby trap the two further electrons. Except in Ga-rich films with no In, such forms nearly always lie over their site's form at +1 in HSE06, even with the Fermi level at the conduction edge."], "nuclei": [{"nucleus": "²H of atom 152", "is": "an H on metal", "neighbours_(and_how_many_O_each_metal_has)": "Zn at 1.64 Å (3 O), In at 2.07 Å (5 O); nearest O at 2.49 and 2.58 Å", "C_Q_MHz": {"r²SCAN": 0.067, "LAK": 0.069, "HSE06": 0.07}, "η": {"r²SCAN": 0.06, "LAK": 0.07, "HSE06": 0.07}}, {"nucleus": "¹⁷O of atom 140", "is": "the most changed O within 4 Å", "neighbours_(and_how_many_O_each_metal_has)": "Zn at 2.05 Å (4 O), In at 2.07 Å (5 O), In at 2.15 Å (5 O), In at 2.39 Å (5 O)", "from_the_defect_Å": 3.62, "in_the_perfect_film": "Zn at 2.04 Å (4 O), In at 2.15 Å (5 O), In at 2.18 Å (5 O), In at 2.26 Å (6 O)", "moved_from_there_Å": 0.27, "in_the_perfect_film_in_r²SCAN": {"C_Q_MHz": 2.5, "η": 0.62}, "C_Q_MHz": {"r²SCAN": 3.23, "LAK": 3.01, "HSE06": 3.47}, "η": {"r²SCAN": 0.48, "LAK": 0.52, "HSE06": 0.44}}, {"nucleus": "⁶⁷Zn of atom 38", "is": "the nearest metal to an H on metal", "neighbours": "O at 1.94, 1.98 and 2.00 Å; H at 1.64 Å; nearest metal Zn at 2.74 Å", "from_the_defect_Å": 1.64, "in_the_perfect_film": "O at 1.96, 1.96, 2.01 and 2.02 Å; nearest metal Zn at 2.76 Å", "moved_from_there_Å": 0.16, "in_the_perfect_film_in_r²SCAN": {"C_Q_MHz": 11.7, "η": 0.63}, "C_Q_MHz": {"r²SCAN": -11.4, "LAK": -11.6, "HSE06": -11.7}, "η": {"r²SCAN": 0.39, "LAK": 0.39, "HSE06": 0.4}}, {"nucleus": "¹¹⁵In of atom 6", "is": "a metal with a share of the trapped electrons", "neighbours": "O at 2.19, 2.23, 2.28, 2.35 and 2.39 Å; nearest metal Zn at 2.67 Å", "from_the_defect_Å": 1.93, "in_the_perfect_film": "O at 2.12, 2.13, 2.17, 2.18, 2.22 and 2.26 Å; nearest metal Zn at 3.10 Å", "moved_from_there_Å": 0.29, "s_electrons_gained_in_r²SCAN": 0.12, "in_the_perfect_film_in_r²SCAN": {"C_Q_MHz": 162, "η": 0.52}, "C_Q_MHz": {"r²SCAN": -269, "LAK": -285, "HSE06": -293}, "η": {"r²SCAN": 0.6, "LAK": 0.56, "HSE06": 0.57}}, {"nucleus": "⁶⁷Zn of atom 71", "is": "a metal with a share of the trapped electrons", "neighbours": "O at 1.93 and 2.05 Å; nearest metal Zn at 2.58 Å", "from_the_defect_Å": 1.93, "in_the_perfect_film": "O at 1.88, 1.91 and 1.99 Å; nearest metal Zn at 2.81 Å", "moved_from_there_Å": 0.28, "s_electrons_gained_in_r²SCAN": 0.1, "in_the_perfect_film_in_r²SCAN": {"C_Q_MHz": 48.0, "η": 0.46}, "C_Q_MHz": {"r²SCAN": 37.7, "LAK": 39.1, "HSE06": 39.1}, "η": {"r²SCAN": 0.68, "LAK": 0.64, "HSE06": 0.67}}], "other_atoms_within_4_Å": {"columns": "the atom (and its neighbours), its distance from the defect in Å, C_Q in MHz in the perfect film in r²SCAN, the same here in r²SCAN, LAK and HSE06, and η here in r²SCAN", "rows": ["In 0 (5 O and 1 H, was 6 O) 2.07 112 151 150 157 0.78", "O 118 (InZn3) 2.49 -0.57 1.04 1.13 -1.02 0.90", "O 151 (In2Zn2) 2.58 3.14 3.61 3.41 3.75 0.66", "Zn 30 (4 O) 2.60 18.2 -16.0 -16.1 -16.6 0.82", "Zn 67 (4 O) 2.76 9.2 7.2 7.4 7.3 0.25", "O 75 (InZn3) 2.81 2.91 2.91 2.81 3.04 0.62", "O 74 (Zn4) 2.84 4.00 4.22 3.90 4.39 0.14", "O 94 (In2Zn2) 2.86 -1.78 2.10 2.04 2.15 0.76", "O 76 (In3Zn) 2.88 3.19 3.13 2.88 3.36 0.94", "O 142 (Zn4) 2.95 2.95 2.63 2.45 2.76 0.64", "O 136 (InZn3) 3.00 2.74 2.56 2.48 2.65 0.29", "O 114 (InZn3) 3.17 -1.36 1.29 1.23 1.33 0.65", "O 112 (In3Zn) 3.35 4.00 -3.62 -3.42 -3.95 0.98", "Zn 61 (4 O) 3.39 20.1 20.6 21.1 20.8 0.44", "Zn 65 (5 O) 3.41 21.0 25.7 26.0 25.7 0.27", "Zn 22 (4 O) 3.42 18.7 16.7 16.8 16.8 0.60", "Zn 56 (4 O) 3.43 -31.5 -31.8 -32.1 -33.7 0.30", "O 86 (InZn4, was InZn3) 3.64 -3.01 2.24 2.16 2.33 0.77", "In 3 (5 O) 3.84 216 204 202 214 0.86", "Zn 33 (4 O) 3.94 -10.8 -11.8 -12.2 -12.3 0.25"]}, "run_times": ["r²SCAN ground state, with core levels and field gradients, in VASP, 2 runs (153 atoms): 397 to 417 s each on 16 vCPUs (AMD EPYC).", "LAK ground state, with core levels and field gradients, in VASP (153 atoms): 720 s on 16 vCPUs (AMD EPYC).", "HSE06 ground state, with core levels and field gradients, in VASP (153 atoms): 2,711 s on 16 vCPUs (AMD EPYC)."]}